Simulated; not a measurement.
{"formula": "FePd5Al2", "space_group": "Pbam", "property": "plasma frequency and Fermi velocity", "method": {"name": "r²SCAN", "program": "The DFT code and BoltzTraP2 26.3.1", "known_error": "In our tests on 28 metals, its plasma frequencies missed the measured ones by 13% in the median and were mostly too high, most of all in the magnets Fe and FeSn, at 1.7 and 2.6 times the measured."}, "notes": ["BoltzTraP2 interpolated the bands from 1065 irreducible k-points. The sums over the Fermi surface are at 300 K, without spin–orbit coupling. The plasma frequency is Drude's, unscreened. All electrons are taken to have one mean free path λ, which isn't calculated. Correlations that make electrons heavier are left out.", "These are the figures of the magnetic order that is given, and can change much with that order.", "The remaining notes are on the crystal's structure and ground state.", "r²SCAN puts the magnetic metals Cr, Fe and Co too low in energy beside many of their compounds, so one that has been made can seem unstable, most of all where that element is among its competing phases.", "r²SCAN can give a metal moments that are too large, or that the real one lacks, and can choose the wrong order."], "values": {"plasma_frequency_eV": 3.6, "rms_fermi_velocity_1e5_m_per_s": 4.54, "resistivity_times_mean_free_path_1e-16_ohm_m2": 20.3, "lowest_plasma_frequency_eV": 3.54, "highest_plasma_frequency_eV": 3.72, "resistivity_times_mean_free_path_along_best_axis_1e-16_ohm_m2": 19.8, "resistivity_times_mean_free_path_along_worst_axis_1e-16_ohm_m2": 21.1, "spin_polarisation_of_current_percent": 39}, "structure": {"cell": {"a": 5.38, "b": 10.604, "c": 4.001}, "sites": [["Fe", "2a", 0, 0, 0], ["Pd", "2c", 0, 0.5, 0], ["Pd", "4g", 0.0806, 0.2366, 0], ["Pd", "4h", 0.1976, 0.8897, 0.5], ["Al", "4h", 0.1802, 0.6382, 0.5]], "relaxed_in": "r²SCAN", "starting_structure": "a calculated one from the Alexandria database"}, "ground_state": {"method": "r²SCAN", "program": "dft", "energy_above_hull_meV_per_atom": 46, "magnetic_order": "ferromagnetic"}, "notes_on_the_results": {"notes": ["The plasma frequency is 3.72 eV along b, 3.54 along c and 3.54 along a, with a root mean square of 3.60.", "The resistivity times λ is 19.8 × 10⁻¹⁶ Ω m² along a, 20.1 along c and 21.1 along b, with a harmonic mean of 20.3.", "The mean plasma frequency is 3.01 eV for the majority spin and 1.99 eV for the minority spin, which add in squares. In these sums the two spins have 0.09 and 0.25 states per eV and atom, with root-mean-square velocities of 7.34 and 2.92 × 10⁵ m/s. With one relaxation time, the current's spin polarisation is 39%, in favour of the majority spin."]}, "run_times": {"this_property": ["r²SCAN single point with band energies, 14 runs (16 atoms, 384 k-points, spin-polarised): from 31 s (bands at 266 k-points) to 77 s (bands at 160 k-points) on 16 vCPUs, summing to 14 min.", "BoltzTraP2, band interpolation and Boltzmann transport, 4 runs (16 atoms): from 5 s (15 bands, 64 irreducible k-points) to 12 s (16 bands, 1,065 irreducible k-points) on 4 vCPUs (AMD EPYC), summing to 32 s.", "Together these used 3.9 vCPU-hours."]}}